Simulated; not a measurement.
{"material": "A free film of rutile (P4₂/mnm) GeO2 with (101) faces, 6 layers of cations thick, in a 2×1 cell, at its crystal's own lattice, with 1 × (O replaced by 2 Cl) on each face of the cell", "series": ["A free film of rutile (P4₂/mnm) GeO2 with (101) faces, 6 layers of cations thick, in a 2×1 cell, at its crystal's own lattice, with both faces ended alike. What changes is the ending.", "A free film of a compound in the phase rutile (P4₂/mnm) with (101) faces, 6 layers of cations thick, in a 2×1 cell, at its crystal's own lattice, with 1 × (O replaced by 2 Cl) on each face of the cell. What changes is the compound."], "method": "Plane-wave PAW DFT in VASP 6.6.1, with static nuclei and a 600 eV cutoff, on a neutral periodic film of Ge24O46Cl4 with 14 Å of vacuum and a dipole correction. It was cut from the crystal's r²SCAN+rVV10 structure (indexed on a cell of 4.404, 4.404 and 2.875 Å at 90.0°, 90.0° and 90.0°), with a face of 8.808 × 5.259 Å at 90.0°. Energies are on a 1×3 k-mesh that is shifted off Γ. Levels are on a 2×4 one with Γ, which can miss a band's edge, and so are HSE06's energies, as differences from r²SCAN+rVV10's. One-shot HSE06 is HSE06's energy and levels on r²SCAN+rVV10's orbitals, without self-consistency. There is no vibrational energy, substrate or electrode. The learned potential PET-MAD, with an electrostatic term of ours, relaxed 582 arrangements of a face on 2 cuts of the crystal, with the inside held, and then 52 whole films. It also relaxed 5 starts made from the forms that like films take at another thickness or strain, in a smaller cell or in a like compound. With steps from PET-MAD, r²SCAN+rVV10 relaxed 4 structures, and this is the lowest that keeps the phase. The others ended +0.44, +0.55 and +0.59 eV from it. No larger cell was searched, and no other phase unless this film or a like one fell into it. Its cations were cut only as they can be in the face's smallest cell. Every atom was free, with no symmetry. The other functionals' values are single points on that structure and on its crystal's. By our own marks, a film keeps its phase if at most a twentieth of its middle layers' bonds break, as few are new, and as vectors they lie within 0.35 Å of the crystal's on average. A bond that moves by over 1.2 Å counts as broken.", "known_errors": ["We have no measured energy for this sort of ending.", "The crystals' ionisation energies in HSE06, one-shot or self-consistent, against 9 from photoemission on oxides and GaN: 7% off on average (our mark is 10%), and 3 are too large in size; the changes between them are 71% off (mark 50%), and 24 of 27 go the right way. This missed our marks.", "A search with twice the effort, from another seed, found a lower form, by over 0.02 J/m², in 3 of 34 films with an ending or moved ions that keep their phase. The largest gain was 0.09 J/m², or 8% of their mean surface energy.", "The records give the forms so found, but a film with no such start may have missed as much.", "In PBEsol, Quantum ESPRESSO's energies for each area differ from VASP's by 1.1% on average, in 82 of our bare films.", "On average over the 15 of our bare GeO2 films that had both, one-shot HSE06 differs from self-consistent HSE06 by 0.5% in the energy for each area, +0.01 eV (+0.1%) in the ionisation energy and -0.02 eV (-0.6%) in the gap."], "doubts": ["It was cut through a plane of cations, which left at least one face grooved or stepped, with its outer plane only partly filled. Its layers here are equal groups of cations in order of their heights as cut, and one may span two planes."], "thickness_at_the_crystal's_density_nm": 1.44, "r²SCAN+rVV10_phase": "Of the 84 bonds that its middle has as cut, it has broken 0, and it has made 0 new. As vectors they lie 0.06 Å from the crystal's. The coordination there is 6.0. So it keeps its phase.", "energies": {"about": "The film's energy over that of its crystal and the gases, for the area of its two faces, so it's their mean. The cell takes up 4 HCl and gives off 2 H2O, as free molecules at 0 K.", "surface_energy_J_per_m2": {"r²SCAN+rVV10": 1.408, "r²SCAN": 1.172, "PBEsol": 1.033, "LDA": 1.313, "one-shot HSE06": 0.958, "spread_as_percent_of_the_main_value": 32}, "the_compound's_usual_phase": "rutile (P4₂/mnm)", "the_film's_energy_over_that_phase's_crystal_and_the_gases_meV_per_cation": {"r²SCAN+rVV10": 339.3, "r²SCAN": 282.5, "PBEsol": 248.9, "LDA": 316.4, "one-shot HSE06": 230.7}, "coverage": "2.16 × (O replaced by 2 Cl) per nm²", "energy_of_the_change_from_the_bare_film_eV": {"for": "each (O replaced by 2 Cl)", "r²SCAN+rVV10": -1.897, "r²SCAN": -1.79, "PBEsol": -1.661, "LDA": -1.824, "one-shot HSE06": -1.863, "methods_agree_on_the_sign": "yes"}}, "r²SCAN+rVV10_stress": {"about": "The film's stress beyond its crystal's, as the mean of its two faces. It's positive where a face would shrink, and x is along the cell's first axis.", "surface_stress_N_per_m": {"xx": -2.68, "yy": -0.87, "xy": 0.01}}, "levels_eV": {"the_top's_vacuum_over_the_bottom's": {"r²SCAN+rVV10": 0.0, "r²SCAN": 0.0, "PBEsol": 0.0, "LDA": 0.0}, "about_the_edges": "Against the vacuum beside each face. The film's own edges are its last filled and first empty levels, wherever in the film they lie. The crystal's edges are those of the bulk, placed by the mean potential at the middle layers' cations, so they leave out surface states and confinement.", "the_film's_own_edges": {"r²SCAN+rVV10": {"top": {"ionisation_energy": 7.36, "electron_affinity": 4.85}, "bottom": {"ionisation_energy": 7.36, "electron_affinity": 4.85}, "gap": 2.51}, "one-shot HSE06": {"top": {"ionisation_energy": 8.24, "electron_affinity": 4.54}, "bottom": {"ionisation_energy": 8.24, "electron_affinity": 4.54}, "gap": 3.71}}, "the_crystal's_edges": {"r²SCAN+rVV10": {"top": {"ionisation_energy": 7.48, "electron_affinity": 5.02}, "bottom": {"ionisation_energy": 7.48, "electron_affinity": 5.02}, "gap": 2.46}, "one-shot HSE06": {"top": {"ionisation_energy": 8.37, "electron_affinity": 4.69}, "bottom": {"ionisation_energy": 8.37, "electron_affinity": 4.69}, "gap": 3.68}}, "change_in_the_crystal's_ionisation_energy_from_the_bare_film_as_the_faces'_mean": {"r²SCAN+rVV10": -0.27, "one-shot HSE06": -0.28, "methods_agree_on_the_sign": "yes"}}, "r²SCAN+rVV10_structure": {"about": "Coordinations are Hoppe's effective ones, with their weighted bond lengths. An anion's charge is Bader's, with its hydrogens'. A face's anions are those down to 1.2 Å under its outer layer of cations.", "space_group_within_0.05_A": "P1", "its_cut_leaves_two_like_faces": true, "the_crystal": {"coordination": 6.0, "bond_A": 1.887, "bader_charge_e": 2.59, "anions": ["8 O on 3 cations at 1.89 Å, -1.30 e"]}, "layers_of_cations_from_the_top": {"coordination": [4.5, 5.6, 6.0, 6.0, 5.6, 4.5], "bond_A": [1.866, 1.87, 1.886, 1.887, 1.87, 1.866], "bader_charge_e": [2.44, 2.57, 2.59, 2.59, 2.57, 2.44]}, "each_face's_anions_and_any_foreign_ones_inside": {"top": ["2 Cl on 1 cation at 2.09 Å, -0.47 e", "5 O on 2 cations at 1.78 Å, -1.23 e", "2 O on 3 cations at 1.88 Å, -1.28 e"], "bottom": ["2 Cl on 1 cation at 2.09 Å, -0.47 e", "5 O on 2 cations at 1.78 Å, -1.23 e", "2 O on 3 cations at 1.88 Å, -1.28 e"]}, "cell_A": [[8.808, 0.0, 0.0], [0.0, 5.259, 0.0], [0.0, 0.0, 31.7]], "fractional_positions": {"Cl": "0.5428 0.3989 0.7785; 0.0870 0.4722 0.7746; 0.3366 0.8070 0.2253; 0.7934 0.8827 0.2215", "Ge": "0.4607 0.3129 0.7187; 0.0186 0.5317 0.7120; 0.5072 0.9730 0.6555; 0.7421 0.5116 0.6553; 0.9937 0.0120 0.6499; 0.2690 0.4666 0.6485; 0.7461 0.1917 0.5769; 0.9991 0.6858 0.5766; 0.5042 0.6937 0.5757; 0.2544 0.1856 0.5745; 0.7530 0.8914 0.5006; 0.5013 0.3925 0.5001; 0.0009 0.3888 0.5000; 0.2493 0.8874 0.4992; 0.5046 0.0928 0.4254; 0.7544 0.5886 0.4245; 0.2489 0.5920 0.4232; 0.9960 0.0900 0.4231; 0.5191 0.8135 0.3513; 0.2437 0.2675 0.3499; 0.9920 0.7687 0.3447; 0.7570 0.3076 0.3446; 0.2684 0.7480 0.2879; 0.7111 0.9678 0.2813", "O": "0.8331 0.4414 0.7058; 0.3984 0.0092 0.7050; 0.3226 0.5328 0.7017; 0.0618 0.8464 0.6952; 0.6575 0.7898 0.6762; 0.5874 0.2942 0.6737; 0.0964 0.3110 0.6726; 0.8405 0.2045 0.6307; 0.9058 0.7024 0.6293; 0.3994 0.7054 0.6278; 0.3519 0.1870 0.6268; 0.1026 0.9713 0.6009; 0.6544 0.4808 0.5994; 0.5956 0.9778 0.5991; 0.1582 0.4746 0.5981; 0.9045 0.3996 0.5535; 0.8489 0.9055 0.5535; 0.4051 0.4049 0.5523; 0.3479 0.9007 0.5517; 0.0969 0.6753 0.5233; 0.6543 0.1774 0.5233; 0.1530 0.1729 0.5231; 0.5988 0.6783 0.5230; 0.8490 0.6030 0.4774; 0.9048 0.1029 0.4770; 0.4025 0.1067 0.4766; 0.3466 0.6034 0.4762; 0.5981 0.3799 0.4479; 0.6564 0.8769 0.4478; 0.0987 0.3739 0.4468; 0.1535 0.8786 0.4463; 0.4082 0.8046 0.4018; 0.8457 0.3036 0.4011; 0.9045 0.8004 0.4007; 0.3524 0.3077 0.3988; 0.6019 0.0931 0.3732; 0.6499 0.5757 0.3722; 0.1555 0.5770 0.3706; 0.0905 0.0755 0.3693; 0.3463 0.9688 0.3273; 0.8375 0.9863 0.3263; 0.9075 0.4904 0.3239; 0.3115 0.4333 0.3046; 0.5728 0.7476 0.2981; 0.6484 0.2712 0.2951; 0.0829 0.8387 0.2942"}}, "notes_on_the_results": {"doubts": ["It lies on another cut of the crystal than the one that breaks the fewest bonds, on which it ended higher or left its phase. Like films may lie on either cut, and a difference between them can be mainly due to that.", "The bare film that its change counts from lies on another cut of the crystal, so that change includes rearranging the film from one cut to the other."]}, "run_times": ["a crystal's r²SCAN+rVV10 relaxation in VASP, with steps from PET-MAD (6 atoms): 347 s on 16 vCPUs (AMD EPYC).", "a search of the faces with the learned potential PET-MAD, 6 runs (36 to 74 atoms): 97 to 322 s each on 16 vCPUs (AMD EPYC, Intel Xeon).", "a film's r²SCAN+rVV10 relaxation in VASP, with steps from PET-MAD, 3 runs (36 atoms): 451 to 1,092 s each on 16 vCPUs (Intel Xeon).", "a film's r²SCAN+rVV10 relaxation in VASP, with steps from PET-MAD, 4 runs (74 atoms): 431 to 913 s each on 32 vCPUs (AMD EPYC, Intel Xeon).", "relaxations with the learned potential PET-MAD, 5 runs (36 to 74 atoms): 22 to 51 s each on 8 vCPUs (AMD EPYC, Intel Xeon).", "a film's single points in VASP, in r²SCAN+rVV10, r²SCAN, PBEsol and the LDA, with Bader's charges by critic2 (74 atoms): 1,500 s on 32 vCPUs (Intel Xeon).", "a film's one-shot HSE06 single point in VASP, after one in r²SCAN+rVV10 (74 atoms): 2,451 s on 32 vCPUs (AMD EPYC).", "a crystal's single points in VASP, in r²SCAN+rVV10, r²SCAN, PBEsol and the LDA, with Bader's charges by critic2, 2 runs (6 to 12 atoms): 152 to 303 s each on 8 vCPUs (AMD EPYC, Intel Xeon).", "a crystal's one-shot HSE06 single point in VASP, after one in r²SCAN+rVV10, 3 runs (6 to 12 atoms): 217 to 763 s each on 16 vCPUs (AMD EPYC, Intel Xeon).", "a crystal's single points in VASP, in r²SCAN+rVV10, r²SCAN, PBEsol and the LDA, with Bader's charges by critic2 (6 atoms): 267 s on 16 vCPUs (AMD EPYC).", "a film's single points in VASP, in r²SCAN+rVV10, r²SCAN, PBEsol and the LDA, with Bader's charges by critic2 (36 atoms): 723 s on 16 vCPUs (Intel Xeon).", "a film's one-shot HSE06 single point in VASP, after one in r²SCAN+rVV10 (36 atoms): 1,632 s on 16 vCPUs (AMD EPYC).", "a molecule's r²SCAN+rVV10 relaxation in VASP, and its single points in the other functionals, 2 runs (2 to 3 atoms): 239 to 457 s each on 16 vCPUs (AMD EPYC)."]}